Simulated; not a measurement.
{"formula": "CsGdO2", "space_group": "R-3m", "property": "Mössbauer parameters", "of": {"nucleus": "155Gd"}, "method": {"name": "r²SCAN", "program": "dft", "known_error": "In our tests its isomer shifts missed 17 measured ones by 0.02 mm/s on average, of a range of 0.7."}, "notes": ["The parameters are for atoms at rest. Velocities are for the γ ray of 86.5 keV. The coupling is eQVzz, for the ground level's tabulated quadrupole moment Q of +1270 mb (Stone, IAEA, INDC(NDS)-0833, 2021).", "The isomer shift is against a source in SmPd₃, from the density at the nucleus by a straight line that is fitted to the measured shifts of 17 sites. Thirteen of those sites are in closely related silicides, and none is in an oxide. In our tests on three metals, Vzz was 0.4 to 1.6 times the measured one.", "Spin–orbit coupling is left out, which can move the gradients at and beside Gd. In our tests it moved some heavy elements' by next to nothing, and Bi's in Bi₂Se₃ by over half.", "The gradients are those of the magnetic state, whose order, uneven filling of the orbitals or slight distortion can give a site a gradient or an asymmetry that the structure's symmetry forbids.", "The remaining notes are on the crystal's structure and ground state.", "The gap in r²SCAN is typically 20 to 30% too narrow, by our tests.", "r²SCAN can choose the wrong magnetic order, or give one to a crystal that really has none."], "structure": {"cell": {"a": 3.588, "c": 20.594}, "sites": [["Cs", "3a", 0, 0, 0], ["Gd", "3b", 0, 0, 0.5], ["O", "6c", 0, 0, 0.2221]], "relaxed_in": "r²SCAN", "starting_structure": "a calculated one from the Alexandria database"}, "values": {"sites": {"Gd": {"isomer_shift_mm_per_s": 0.52, "quadrupole_coupling_mm_per_s": 9.28, "Vzz_1e21_V_per_m2": 21.1, "asymmetry": 0.0, "Vzz_axis": "along c"}}}, "ground_state": {"method": "r²SCAN", "program": "dft", "energy_above_hull_meV_per_atom": 0, "magnetic_order": "antiferromagnetic"}, "notes_on_the_results": {"notes": ["No hyperfine field is given, since in our tests at Eu and Gd its contact part was 3 to 8 times the whole measured field."]}, "run_times": {"this_property": ["r²SCAN single point with electric field gradients (8 atoms, 392 k-points, spin-polarised): 27 s on 16 vCPUs (Intel Xeon)."]}}